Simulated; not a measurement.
{"formula": "CaMoO4", "space_group": "C2/m", "property": "core-level binding energy in X-ray photoemission", "of": {"line": "Ca 2p3/2"}, "method": {"name": "HSE06 without the valence electrons' spin–orbit coupling, with a core electron taken out of one atom in a supercell of 48 atoms, and the valence electrons relaxed (ΔSCF)", "program": "dft", "known_error": "In our tests without moments, this calculation in HSE06 missed 25 measured lines of B to Ti by 0.45 eV on average, mostly on the low side."}, "notes": ["The hole leaves the supercell charged. The DFT code adds 0.75 eV for its periodic images, with the electrons' permittivity of 2.9 to 3.0 that it gives in r²SCAN.", "Counted from the valence band's top, an energy tells as much of that top as of the atom's charge, and a spectrum that is counted from the Fermi level would lie higher.", "The sites of Ca are numbered as the structure lists them, and a value without a site is the mean over its atoms.", "The energies are the calculation's own, with no measured line to set their scale. In the supercell, the DFT code's search for a lower state of the electrons was off. Satellites, vibrations and surfaces are left out.", "The remaining notes are on the crystal's structure and ground state.", "In a wide-gap oxide of Ti, V, Nb, Ta, Mo or W, the gap in r²SCAN is typically 0 to 15% below the measured edge of absorption, by our tests."], "caution": "The crystal's structure or ground state is in some doubt; see the notes after the results.", "structure": {"cell": {"a": 10.997, "b": 10.059, "c": 7.465, "beta": 103.58}, "sites": [["Ca", "4g", 0, 0.1879, 0], ["Ca", "4i", 0.2117, 0, 0.3663], ["Mo", "4h", 0, 0.25, 0.5], ["Mo", "4i", 0.2684, 0, 0.9029], ["O", "4i", 0.1453, 0, 0.0316], ["O", "4i", 0.202, 0, 0.6658], ["O", "8j", 0.0445, 0.1551, 0.3218], ["O", "8j", 0.1272, 0.3491, 0.6037], ["O", "8j", 0.1418, 0.3566, 0.0397]], "relaxed_in": "r²SCAN", "starting_structure": "a guess, made by putting other elements into another crystal's structure, and relaxing or resizing it with learned potentials"}, "values": {"binding_energy_from_the_valence_band_top_eV": 342.48, "binding_energy_from_the_valence_band_top_by_site_eV": {"Ca1": 342.59, "Ca2": 342.38}, "counted_from": "the valence band's top"}, "ground_state": {"method": "r²SCAN", "program": "dft", "energy_above_hull_meV_per_atom": 70, "magnetic_order": "none"}, "notes_on_the_results": {"notes": ["The same calculation in plain r²SCAN gives a mean of 345.73 eV. Part of that difference is the core's own, and alike in all of the element's crystals.", "The remaining notes are on the crystal's structure and ground state.", "The crystal lies 70 meV per atom above another structure of this formula, a measured one (COD 1570754) in space group I4_1/a."]}, "run_times": {"this_property": ["HSE06 single point (24 atoms, 12 k-points): 19 s on 16 vCPUs (AMD EPYC).", "r²SCAN DFPT permittivity and Born charges with their ground state (24 atoms, 24 k-points, further k-points of its own for the field's response): 18 s on 16 vCPUs (AMD EPYC).", "pydefect, image-charge correction: 2 s on 4 vCPUs (Intel Xeon).", "HSE06 ΔSCF core-level binding energy from a ground state and a spin-polarised core-hole run, 2 runs (48 atoms, 6 k-points): 13 to 15 min each on 16 vCPUs.", "r²SCAN single point (24 atoms, 12 k-points): 10 s on 4 vCPUs (AMD EPYC).", "r²SCAN ΔSCF core-level binding energy from a ground state and a spin-polarised core-hole run, 2 runs (48 atoms, 6 k-points): 30 to 38 s each on 16 vCPUs (AMD EPYC).", "Together these used 8.1 vCPU-hours."]}}